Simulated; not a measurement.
{"material": "amorphous Hf₅₅Al₂₁La₁₈Lu₆ oxide", "family": "amorphous high-κ oxides", "design": {"base": "Hf", "second": "Al", "second_percent": 21, "third": "Lu", "third_percent": 6, "fourth": "La", "fourth_percent": 18, "nitrogen": 0}, "nominal_atomic_percent": {"Al": 7.57, "Hf": 19.82, "La": 6.49, "Lu": 2.16, "O": 63.96}, "method": "The learned potential PET-MAD-S 1.6 cooled 6 melts of about 99 atoms (starting temperature 4300 to 4500 K) at 94 to 98 K/ps, with its pressure corrected to DFT's, to 45% of their starting temperature, and then to 300 K in a few ps. r²SCAN+rVV10 then relaxed each glass's atoms and volume at 0 K. Springs kept the hot anions from pairing. So fast a quench leaves more disorder than a real glass has, and the composition may really crystallise or unmix. VASP then calculated the cells in r²SCAN+rVV10 at one k-point, without spin. A cell counts as relaxed if no force is over 0.15 eV/Å. A learned potential proposes how the ions follow a strain or a field, and directions in which it slides are pinned. That can leave one cell's modulus a fifth too high. The moduli are Voigt's averages, an upper bound. Neighbours are counted within 1.32 times the cation's usual distance to its three nearest anions, and their means are over the cations. The mean bond length averages each kind of bond's median. The formation energy is from the elements' crystals and molecules, whose runs had their own cutoff and k-meshes, with no correction. The electrons' responses are plain r²SCAN's. The spectrum is of independent electrons on a finer mesh, with the empty bands raised by HSE06's shift. Tauc's line is fitted where α is 30,000 to 200,000 per cm, and no gap is given where it ends well below the cells' lowest transitions. The index is at 633 nm, from ε∞ in a finite field, with that spectrum's dispersion.", "check_against_measurements": {"summary": "Against measurements on dense films and bulk glasses of oxides and oxynitrides, this method's mean error, and its root-mean-square error in a change, were: density 1% low and 5% (45 cases); Young's modulus 18% low and 21% (29 cases); index 1% high and 3% (34 cases); dielectric constant κ 3% low and 37% (76 cases); Tauc gap 13% low and 23% (31 cases, and 1 with no value). Over amorphous materials of all sorts, they were 1% high and 2% for 50 bond lengths, and 1% high and 13% for 53 coordination numbers. No formation energy or thermal conductivity was compared.", "properties": {"density": {"bar": "met", "least_change_taken_as_resolved": "12%"}, "Young's modulus": {"bar": "missed, with an error in a change of 21% (23% among films), against a bar of 11% and 64% for predicting no change", "least_change_taken_as_resolved": "26%"}, "refractive index": {"bar": "missed, with an error in a change of 4.1% among films, against a bar of 3.5% and 19% for predicting no change", "least_change_taken_as_resolved": "7%"}, "dielectric constant κ": {"bar": "missed, with an error in a change of 37% (45% among films), against a bar of 15% and 90% for predicting no change", "least_change_taken_as_resolved": "57%"}, "Tauc gap": {"bar": "missed, with an error in a change of 23%, against a bar of 9% and 39% for predicting no change", "least_change_taken_as_resolved": "26%"}, "mean bond length": {"bar": "missed, with an error in a change of 2.7% among films, against a bar of 2% and 22% for predicting no change", "least_change_taken_as_resolved": "4%"}, "mean coordination number": {"bar": "missed, with an error in a change of 13% (15% among films), against a bar of 10% and 69% for predicting no change", "least_change_taken_as_resolved": "17%"}}}, "density_g_per_cm3": {"mean": 7.699, "standard_error": 0.123, "cells": 6}, "youngs_modulus_gpa": {"mean": 126.789, "standard_error": 4.402, "cells": 6}, "refractive_index": {"mean": 1.981, "standard_error": 0.016, "cells": 4}, "static_dielectric_constant": {"mean": 16.306, "standard_error": 0.824, "cells": 4}, "tauc_gap_ev": {"mean": 5.682, "standard_error": 0.035, "cells": 4}, "mean_coordination": {"mean": 6.056, "standard_error": 0.078, "cells": 6}, "mean_bond_length_angstrom": {"mean": 2.152, "standard_error": 0.009, "cells": 6}, "formation_energy_ev_per_atom": {"mean": -3.66, "standard_error": 0.007, "cells": 6}, "reuss_lower_bound_on_youngs_modulus_gpa": 115.928, "neighbours": {"Al": {"O": {"number": 4.356, "median_distance_angstrom": 1.782}}, "Hf": {"O": {"number": 6.237, "median_distance_angstrom": 2.101}}, "La": {"O": {"number": 7.474, "median_distance_angstrom": 2.519}}, "Lu": {"O": {"number": 6.154, "median_distance_angstrom": 2.225}}, "O": {"Al": {"number": 0.516, "median_distance_angstrom": 1.782}, "Hf": {"number": 1.937, "median_distance_angstrom": 2.101}, "La": {"number": 0.747, "median_distance_angstrom": 2.519}, "Lu": {"number": 0.211, "median_distance_angstrom": 2.225}}}, "spectrum": {"note": "Near and below the gap it includes the defect states that so fast a quench leaves.", "photon_energy_ev": [4.7, 5.2, 5.7, 6.2, 6.7, 7.2, 7.7, 8.2, 8.7], "epsilon_2": [0.0, 0.0, 0.038, 0.368, 1.328, 2.699, 3.858, 4.466, 4.668]}, "notes_on_the_results": {"remarks": ["HSE06's highest filled and lowest empty levels at Γ, which may be a defect's, lie 5.23, 5.56, 5.52, 5.50 eV apart in the cells. It puts the six levels on each side of the gap 1.16 eV further apart, on average, than r²SCAN does.", "Tauc's line is fitted to the cells' mean r²SCAN spectrum of independent electrons, raised by that much, where α is 30,000 to 200,000 cm⁻¹. α first reaches 10,000 cm⁻¹ at 5.85 eV and 100,000 cm⁻¹ at 6.50 eV.", "The cells' own indices are 1.937, 2.013, 1.982, 1.993, and those cells' mean density is 7.578 g/cm³."]}, "run_times": ["melt and quench on the learned potential PET-MAD-S 1.6 (with VASP's single points, to correct its pressure), 6 runs (97 to 100 atoms): 6,465 to 9,361 s each on 4 vCPUs (AMD EPYC).", "r²SCAN+rVV10 relaxation in VASP, 6 runs (97 to 100 atoms): 780 to 3,569 s each on 16 vCPUs (AMD EPYC, Intel Xeon).", "r²SCAN response to a field in VASP, 4 runs (97 to 100 atoms): 1,472 to 1,925 s each on 16 vCPUs (Intel Xeon).", "r²SCAN+rVV10 force constants in VASP, 4 runs (97 to 100 atoms): 556 to 1,087 s each on 16 vCPUs (AMD EPYC, Intel Xeon).", "r²SCAN+rVV10 elastic constants in VASP, 6 runs (97 to 100 atoms): 1,446 to 3,641 s each on 16 vCPUs (AMD EPYC, Intel Xeon).", "HSE06 levels in VASP, 4 runs (97 to 100 atoms): 192 to 492 s each on 16 vCPUs (AMD EPYC, Intel Xeon).", "r²SCAN optical spectrum in VASP, 4 runs (97 to 100 atoms): 740 to 1,139 s each on 16 vCPUs (AMD EPYC, Intel Xeon)."]}